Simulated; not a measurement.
{"material": "amorphous Ga₀.₆Al₀.₄O₁.₅ on 3C-SiC", "family": "amorphous insulators on silicon, germanium and other cubic channels", "design": {"channel": "3C-SiC", "host": "Ga", "guest": "Al", "share": 0.4, "nitrogen": 0}, "what": "one periodic stack of amorphous Ga₀.₆Al₀.₄O₁.₅ and 3C-SiC(001), with two interfaces", "formula": "Al16Ga24C60O80Si70", "method": "A stack is periodic, with two abrupt interfaces on 3C-SiC(001), and has no native oxide, interlayer, hydrogen or fixed charge. Both of the channel's faces end in Si. The insulator has just enough extra anions to take the electrons of the faces' cut bonds. The insulator was melted and quenched between the faces by the learned potential PET-MAD, with every mass set to 25 u, under restraints that keep the channel whole, its back bonds free of anions, the anions apart and the film unpolarised. Then r²SCAN relaxed it for up to about eight steps at one k-point, with the channel's inner planes held, and lined up the two sides by the potentials at their atoms. The insulator's edges are medians over 6 cells of the glass alone, which PET-MAD quenched and r²SCAN relaxed. They are from PBE0 with 1/ε∞ of exact exchange, in one snapshot of PET-MAD's zero-point and 300 K vibrations. The channel's edges are HSE06's at r²SCAN's lattice, with the valence edge raised as spin–orbit coupling raises r²SCAN's. The code is our DFT code, but for the channel's lattice and spin–orbit shift and the glass's ε∞, which are VASP's.", "check_against_measurements": {"summary": "This method failed its check, against internal photoemission from one group on 12 channels and photoemission from seven groups on silicon. Between channels, a change in the insulator's conduction edge over the channel's valence edge was 0.68 eV off (root mean square), where 0.5 was allowed and predicting no change gives 0.70. A change of insulator was 0.69 eV off for electrons, against 0.64, and 0.87 for holes, against 0.92. Without silica, both were about twice as far off as predicting no change. Against internal photoemission, the conduction edges of insulators other than silica lay 0.5 eV too low on silicon, on average, and 0.5 eV too high on germanium. Barriers for holes were 0.7 eV too high on average, and Al₂O₃'s and HfO₂'s on silicon 0.9 to 2.3 eV too high. Nine of the alloy channels weren't compared, SiGe among them. The channel's gap, which the barrier for electrons subtracts, is unchecked, as are the density, the permittivity and the bonds.", "properties": {}}, "caveats": ["The potential feels no long-range field, and it sets where the ions near the interface end up, and so the interface's dipole. Melting eight pairs again in r²SCAN moved their mean barriers by up to 0.7 eV, and the standard errors leave that out.", "A stack has a gap if r²SCAN gives it over 0.3 eV at its one k-point. The others are averaged in, and the mean is unsound if they are the majority.", "By our own rule, a cell is partly crystallised if its cations' strongest Bragg peak is over half a perfect crystal's. Glassy ones have 0.15 to 0.4 of it, and some lie between.", "The hybrid's gaps of these glasses can miss those of real films by about 2 eV either way. Silica's is 9.9 eV against a measured 8.9 (Afanas'ev and Stesmans, 2000)."], "this_stack": {"electron_barrier_ev": 0.225, "hole_barrier_ev": 2.938, "r2scan_gap_at_one_k_point_ev": 1.808}, "mean_of_all_stacks": {"electron_barrier_ev": 0.498, "hole_barrier_ev": 2.665, "percent_with_a_gap": 100.0}, "partly_crystallised": false, "strongest_bragg_peak_of_the_cations": 0.224, "mean_atom_of_the_channel_faces": {"bonds_to_insulator_anions": 2.1, "bonds_to_insulator_cations": 0.0, "bonds_along_the_face": 0.0, "share_with_under_four_bonds": 0.0}, "largest_force_left_ev_angstrom": 0.058, "quench_ps": 14.4, "structure_from_learned_potential": {"lattice_angstrom": [[8.708, 4.354, 0.0], [-4.354, 8.708, 0.0], [0.0, 0.0, 33.958]], "sites_fractional": [["Si", 0.0189, 0.0058, 0.3806], ["Si", 0.3048, 0.101, 0.383], ["Si", 0.177, 0.3968, 0.3814], ["Si", 0.4907, 0.4986, 0.3897], ["Si", 0.3765, 0.7928, 0.3822], ["Si", 0.7301, 0.9171, 0.3942], ["Si", 0.5971, 0.2002, 0.3847], ["Si", 0.8915, 0.2982, 0.3832], ["Si", 0.8081, 0.5953, 0.3889], ["Si", 0.1032, 0.7014, 0.3777], ["C", 0.2462, 0.2495, 0.3522], ["C", 0.3492, 0.95, 0.3516], ["C", 0.4392, 0.6451, 0.3534], ["C", 0.5426, 0.3509, 0.3549], ["C", 0.6534, 0.0475, 0.3561], ["C", 0.7572, 0.758, 0.3581], ["C", 0.848, 0.4508, 0.3529], ["C", 0.9518, 0.1522, 0.3515], ["C", 0.0552, 0.854, 0.3493], ["C", 0.1444, 0.547, 0.3489], ["Si", 0.0993, 0.2005, 0.3194], ["Si", 0.2033, 0.9017, 0.3185], ["Si", 0.2984, 0.597, 0.3195], ["Si", 0.3983, 0.3008, 0.3209], ["Si", 0.5041, 0.9975, 0.3216], ["Si", 0.6009, 0.7013, 0.3242], ["Si", 0.6957, 0.4019, 0.3217], ["Si", 0.7995, 0.0986, 0.321], ["Si", 0.8979, 0.8022, 0.3213], ["Si", 0.9937, 0.4987, 0.3193], ["C", 0.15, 0.05, 0.2885], ["C", 0.45, 0.15, 0.2885], ["C", 0.35, 0.45, 0.2885], ["C", 0.65, 0.55, 0.2885], ["C", 0.55, 0.85, 0.2885], ["C", 0.85, 0.95, 0.2885], ["C", 0.75, 0.25, 0.2885], ["C", 0.05, 0.35, 0.2885], ["C", 0.95, 0.65, 0.2885], ["C", 0.25, 0.75, 0.2885], ["Si", 0.0, 0.0, 0.2564], ["Si", 0.3, 0.1, 0.2564], ["Si", 0.2, 0.4, 0.2564], ["Si", 0.5, 0.5, 0.2564], ["Si", 0.4, 0.8, 0.2564], ["Si", 0.7, 0.9, 0.2564], ["Si", 0.6, 0.2, 0.2564], ["Si", 0.9, 0.3, 0.2564], ["Si", 0.8, 0.6, 0.2564], ["Si", 0.1, 0.7, 0.2564], ["C", 0.25, 0.25, 0.2244], ["C", 0.35, 0.95, 0.2244], ["C", 0.45, 0.65, 0.2244], ["C", 0.55, 0.35, 0.2244], ["C", 0.65, 0.05, 0.2244], ["C", 0.75, 0.75, 0.2244], ["C", 0.85, 0.45, 0.2244], ["C", 0.95, 0.15, 0.2244], ["C", 0.05, 0.85, 0.2244], ["C", 0.15, 0.55, 0.2244], ["Si", 0.1, 0.2, 0.1923], ["Si", 0.2, 0.9, 0.1923], ["Si", 0.3, 0.6, 0.1923], ["Si", 0.4, 0.3, 0.1923], ["Si", 0.5, 1.0, 0.1923], ["Si", 0.6, 0.7, 0.1923], ["Si", 0.7, 0.4, 0.1923], ["Si", 0.8, 0.1, 0.1923], ["Si", 0.9, 0.8, 0.1923], ["Si", 1.0, 0.5, 0.1923], ["C", 0.15, 0.05, 0.1603], ["C", 0.45, 0.15, 0.1603], ["C", 0.35, 0.45, 0.1603], ["C", 0.65, 0.55, 0.1603], ["C", 0.55, 0.85, 0.1603], ["C", 0.85, 0.95, 0.1603], ["C", 0.75, 0.25, 0.1603], ["C", 0.05, 0.35, 0.1603], ["C", 0.95, 0.65, 0.1603], ["C", 0.25, 0.75, 0.1603], ["Si", 0.0, 0.0, 0.1282], ["Si", 0.3, 0.1, 0.1282], ["Si", 0.2, 0.4, 0.1282], ["Si", 0.5, 0.5, 0.1282], ["Si", 0.4, 0.8, 0.1282], ["Si", 0.7, 0.9, 0.1282], ["Si", 0.6, 0.2, 0.1282], ["Si", 0.9, 0.3, 0.1282], ["Si", 0.8, 0.6, 0.1282], ["Si", 0.1, 0.7, 0.1282], ["C", 0.25, 0.25, 0.0962], ["C", 0.35, 0.95, 0.0962], ["C", 0.45, 0.65, 0.0962], ["C", 0.55, 0.35, 0.0962], ["C", 0.65, 0.05, 0.0962], ["C", 0.75, 0.75, 0.0962], ["C", 0.85, 0.45, 0.0962], ["C", 0.95, 0.15, 0.0962], ["C", 0.05, 0.85, 0.0962], ["C", 0.15, 0.55, 0.0962], ["Si", 0.0994, 0.2033, 0.0643], ["Si", 0.2037, 0.9035, 0.0627], ["Si", 0.3012, 0.6016, 0.0649], ["Si", 0.3989, 0.2975, 0.0644], ["Si", 0.4956, 0.9963, 0.0621], ["Si", 0.6004, 0.6971, 0.064], ["Si", 0.702, 0.3967, 0.0649], ["Si", 0.8005, 0.0986, 0.0643], ["Si", 0.8999, 0.8012, 0.0643], ["Si", 0.9985, 0.5033, 0.0648], ["C", 0.151, 0.0575, 0.0306], ["C", 0.4436, 0.1476, 0.0293], ["C", 0.3509, 0.4506, 0.0343], ["C", 0.6542, 0.5444, 0.0331], ["C", 0.5475, 0.8427, 0.0295], ["C", 0.8508, 0.9494, 0.0315], ["C", 0.7505, 0.247, 0.0322], ["C", 0.0475, 0.356, 0.0329], ["C", 0.9504, 0.6535, 0.032], ["C", 0.2549, 0.7503, 0.0308], ["Si", 0.0002, 0.0052, 0.0006], ["Si", 0.2829, 0.1354, 0.9951], ["Si", 0.1954, 0.4217, 0.0033], ["Si", 0.5072, 0.4792, 0.0033], ["Si", 0.4098, 0.7622, 0.9959], ["Si", 0.7009, 0.8955, 0.0004], ["Si", 0.6018, 0.1917, 0.001], ["Si", 0.9001, 0.3019, 0.0013], ["Si", 0.8009, 0.5985, 0.0012], ["Si", 0.1, 0.708, 0.0013], ["Al", 0.1307, 0.4567, 0.5168], ["Ga", 0.4084, 0.0436, 0.6774], ["O", 0.7612, 0.777, 0.6991], ["O", 0.9221, 0.0229, 0.493], ["O", 0.4955, 0.4767, 0.4409], ["O", 0.9499, 0.1536, 0.9786], ["O", 0.2927, 0.6199, 0.6387], ["O", 0.9637, 0.7791, 0.4711], ["O", 0.1478, 0.5628, 0.9787], ["O", 0.1751, 0.0923, 0.4972], ["O", 0.3267, 0.0883, 0.5682], ["Ga", 0.1072, 0.6819, 0.7573], ["O", 0.8083, 0.0594, 0.7501], ["Ga", 0.6309, 0.1011, 0.7391], ["O", 0.8536, 0.4566, 0.6835], ["O", 0.5549, 0.3385, 0.9787], ["Ga", 0.4615, 0.7704, 0.626], ["O", 0.8897, 0.9616, 0.4071], ["O", 0.4613, 0.4503, 0.705], ["O", 0.0146, 0.2483, 0.7148], ["O", 0.4919, 0.1891, 0.5031], ["O", 0.9811, 0.9839, 0.6701], ["Al", 0.5241, 0.8263, 0.4649], ["O", 0.4897, 0.1556, 0.7664], ["O", 0.5693, 0.2575, 0.57], ["Ga", 0.4175, 0.227, 0.6], ["O", 0.9941, 0.9478, 0.8258], ["Al", 0.3474, 0.0846, 0.5134], ["Ga", 0.0812, 0.9276, 0.4836], ["O", 0.4638, 0.6128, 0.9783], ["Ga", 0.0306, 0.5199, 0.6794], ["Ga", 0.7347, 0.847, 0.5751], ["Ga", 0.1818, 0.0087, 0.596], ["O", 0.9759, 0.6528, 0.4046], ["O", 0.1043, 0.8355, 0.6043], ["Ga", 0.1191, 0.3184, 0.6024], ["O", 0.7866, 0.4821, 0.578], ["O", 0.6778, 0.2496, 0.7054], ["Al", 0.1302, 0.3728, 0.7406], ["Ga", 0.1077, 0.1202, 0.6853], ["O", 0.3979, 0.6768, 0.4816], ["O", 0.6808, 0.9277, 0.4419], ["O", 0.9986, 0.8371, 0.7452], ["O", 0.2827, 0.9721, 0.7883], ["O", 0.2979, 0.3757, 0.599], ["O", 0.16, 0.0489, 0.4066], ["Al", 0.3127, 0.5589, 0.5872], ["O", 0.1608, 0.5773, 0.5569], ["O", 0.8508, 0.4502, 0.9788], ["O", 0.5602, 0.9771, 0.7007], ["O", 0.0563, 0.8571, 0.9772], ["Ga", 0.8284, 0.4113, 0.6283], ["O", 0.6306, 0.4328, 0.6361], ["Al", 0.9768, 0.5997, 0.4605], ["O", 0.1973, 0.4521, 0.6958], ["Ga", 0.172, 0.8928, 0.8289], ["Ga", 0.3553, 0.8038, 0.7684], ["O", 0.6537, 0.439, 0.5063], ["O", 0.02, 0.4562, 0.6248], ["O", 0.6421, 0.5714, 0.3967], ["Ga", 0.8872, 0.056, 0.6237], ["O", 0.1476, 0.5486, 0.4687], ["O", 0.5318, 0.7841, 0.7592], ["O", 0.3126, 0.4089, 0.5042], ["Ga", 0.9913, 0.1496, 0.5288], ["O", 0.4853, 0.7137, 0.6771], ["O", 0.3019, 0.4533, 0.4084], ["O", 0.7461, 0.2504, 0.4067], ["O", 0.3751, 0.8244, 0.954], ["O", 0.032, 0.7095, 0.6746], ["O", 0.6812, 0.9512, 0.5302], ["O", 0.8234, 0.5328, 0.4383], ["O", 0.2136, 0.7258, 0.8009], ["O", 0.2767, 0.0666, 0.9526], ["O", 0.1643, 0.16, 0.6334], ["O", 0.037, 0.3466, 0.4061], ["Al", 0.5941, 0.7973, 0.7113], ["O", 0.3636, 0.7455, 0.5775], ["Al", 0.2751, 0.9228, 0.9248], ["O", 0.2304, 0.8963, 0.8786], ["O", 0.6517, 0.0447, 0.9782], ["Al", 0.3493, 0.5766, 0.6923], ["Al", 0.8491, 0.2798, 0.696], ["O", 0.2138, 0.2699, 0.7724], ["Ga", 0.0505, 0.7353, 0.5594], ["O", 0.3265, 0.9166, 0.6416], ["Al", 0.5553, 0.3444, 0.6771], ["Ga", 0.65, 0.1361, 0.5331], ["Ga", 0.4854, 0.3725, 0.5256], ["Al", 0.9216, 0.834, 0.6975], ["O", 0.2327, 0.7467, 0.405], ["O", 0.9472, 0.497, 0.5066], ["O", 0.0278, 0.5183, 0.7502], ["Ga", 0.9178, 0.9615, 0.7799], ["O", 0.8635, 0.2281, 0.6442], ["O", 0.6626, 0.7239, 0.4847], ["O", 0.2424, 0.2899, 0.9782], ["O", 0.2636, 0.7112, 0.7231], ["O", 0.0803, 0.3091, 0.5477], ["Ga", 0.7981, 0.8702, 0.4878], ["Al", 0.3171, 0.1315, 0.7644], ["Ga", 0.6541, 0.5503, 0.4622], ["O", 0.4211, 0.9263, 0.4993], ["O", 0.8731, 0.7632, 0.5489], ["Ga", 0.3433, 0.7737, 0.5247], ["O", 0.7295, 0.976, 0.6127], ["O", 0.0036, 0.0651, 0.5787], ["Ga", 0.1848, 0.7745, 0.6499], ["O", 0.4629, 0.202, 0.6518], ["O", 0.1634, 0.8355, 0.5254], ["O", 0.7523, 0.7467, 0.9784], ["O", 0.2661, 0.0773, 0.712], ["O", 0.6254, 0.7167, 0.6012], ["Al", 0.3256, 0.5206, 0.4608], ["O", 0.4759, 0.5147, 0.5648], ["Al", 0.8121, 0.4154, 0.5304], ["O", 0.4477, 0.1498, 0.4069], ["O", 0.8152, 0.2337, 0.5315], ["O", 0.4799, 0.827, 0.416], ["Al", 0.6221, 0.5365, 0.5933]]}, "structure_after_r2scan": {"lattice_angstrom": [[8.708, 4.354, 0.0], [-4.354, 8.708, 0.0], [0.0, 0.0, 33.958]], "sites_fractional": [["Si", 0.0203, 0.0056, 0.3805], ["Si", 0.306, 0.1005, 0.3827], ["Si", 0.181, 0.3971, 0.3809], ["Si", 0.4953, 0.4962, 0.3896], ["Si", 0.3766, 0.7934, 0.3826], ["Si", 0.7336, 0.9133, 0.3927], ["Si", 0.5993, 0.1995, 0.3845], ["Si", 0.8942, 0.2981, 0.3831], ["Si", 0.8103, 0.593, 0.3889], ["Si", 0.1025, 0.7016, 0.3778], ["C", 0.2482, 0.2496, 0.3521], ["C", 0.3498, 0.9493, 0.3516], ["C", 0.4418, 0.6448, 0.3541], ["C", 0.5461, 0.3512, 0.3548], ["C", 0.6548, 0.0459, 0.3561], ["C", 0.7586, 0.7559, 0.3578], ["C", 0.8485, 0.4501, 0.353], ["C", 0.9532, 0.152, 0.3516], ["C", 0.0556, 0.8536, 0.3494], ["C", 0.1455, 0.5475, 0.3492], ["Si", 0.1004, 0.2008, 0.3194], ["Si", 0.2035, 0.9014, 0.3185], ["Si", 0.2996, 0.5976, 0.3197], ["Si", 0.3999, 0.3012, 0.3209], ["Si", 0.5042, 0.9973, 0.3216], ["Si", 0.6013, 0.7012, 0.3239], ["Si", 0.6972, 0.4017, 0.3214], ["Si", 0.8006, 0.0986, 0.321], ["Si", 0.899, 0.8022, 0.321], ["Si", 0.995, 0.4991, 0.3194], ["C", 0.15, 0.05, 0.2885], ["C", 0.45, 0.15, 0.2885], ["C", 0.35, 0.45, 0.2885], ["C", 0.65, 0.55, 0.2885], ["C", 0.55, 0.85, 0.2885], ["C", 0.85, 0.95, 0.2885], ["C", 0.75, 0.25, 0.2885], ["C", 0.05, 0.35, 0.2885], ["C", 0.95, 0.65, 0.2885], ["C", 0.25, 0.75, 0.2885], ["Si", 0.0, 0.0, 0.2564], ["Si", 0.3, 0.1, 0.2564], ["Si", 0.2, 0.4, 0.2564], ["Si", 0.5, 0.5, 0.2564], ["Si", 0.4, 0.8, 0.2564], ["Si", 0.7, 0.9, 0.2564], ["Si", 0.6, 0.2, 0.2564], ["Si", 0.9, 0.3, 0.2564], ["Si", 0.8, 0.6, 0.2564], ["Si", 0.1, 0.7, 0.2564], ["C", 0.25, 0.25, 0.2244], ["C", 0.35, 0.95, 0.2244], ["C", 0.45, 0.65, 0.2244], ["C", 0.55, 0.35, 0.2244], ["C", 0.65, 0.05, 0.2244], ["C", 0.75, 0.75, 0.2244], ["C", 0.85, 0.45, 0.2244], ["C", 0.95, 0.15, 0.2244], ["C", 0.05, 0.85, 0.2244], ["C", 0.15, 0.55, 0.2244], ["Si", 0.1, 0.2, 0.1923], ["Si", 0.2, 0.9, 0.1923], ["Si", 0.3, 0.6, 0.1923], ["Si", 0.4, 0.3, 0.1923], ["Si", 0.5, 1.0, 0.1923], ["Si", 0.6, 0.7, 0.1923], ["Si", 0.7, 0.4, 0.1923], ["Si", 0.8, 0.1, 0.1923], ["Si", 0.9, 0.8, 0.1923], ["Si", 1.0, 0.5, 0.1923], ["C", 0.15, 0.05, 0.1603], ["C", 0.45, 0.15, 0.1603], ["C", 0.35, 0.45, 0.1603], ["C", 0.65, 0.55, 0.1603], ["C", 0.55, 0.85, 0.1603], ["C", 0.85, 0.95, 0.1603], ["C", 0.75, 0.25, 0.1603], ["C", 0.05, 0.35, 0.1603], ["C", 0.95, 0.65, 0.1603], ["C", 0.25, 0.75, 0.1603], ["Si", 0.0, 0.0, 0.1282], ["Si", 0.3, 0.1, 0.1282], ["Si", 0.2, 0.4, 0.1282], ["Si", 0.5, 0.5, 0.1282], ["Si", 0.4, 0.8, 0.1282], ["Si", 0.7, 0.9, 0.1282], ["Si", 0.6, 0.2, 0.1282], ["Si", 0.9, 0.3, 0.1282], ["Si", 0.8, 0.6, 0.1282], ["Si", 0.1, 0.7, 0.1282], ["C", 0.25, 0.25, 0.0962], ["C", 0.35, 0.95, 0.0962], ["C", 0.45, 0.65, 0.0962], ["C", 0.55, 0.35, 0.0962], ["C", 0.65, 0.05, 0.0962], ["C", 0.75, 0.75, 0.0962], ["C", 0.85, 0.45, 0.0962], ["C", 0.95, 0.15, 0.0962], ["C", 0.05, 0.85, 0.0962], ["C", 0.15, 0.55, 0.0962], ["Si", 0.0994, 0.2031, 0.0641], ["Si", 0.2037, 0.9034, 0.0626], ["Si", 0.3014, 0.6017, 0.0646], ["Si", 0.3985, 0.2976, 0.0643], ["Si", 0.4959, 0.9965, 0.0623], ["Si", 0.6006, 0.6968, 0.064], ["Si", 0.7019, 0.3969, 0.0647], ["Si", 0.8004, 0.0988, 0.0641], ["Si", 0.8998, 0.8011, 0.0642], ["Si", 0.9983, 0.5029, 0.0647], ["C", 0.1511, 0.0571, 0.0305], ["C", 0.4433, 0.1475, 0.0296], ["C", 0.3503, 0.4503, 0.0343], ["C", 0.6536, 0.5443, 0.0331], ["C", 0.5484, 0.8426, 0.0303], ["C", 0.8503, 0.9496, 0.0316], ["C", 0.7502, 0.2471, 0.0322], ["C", 0.0471, 0.3556, 0.033], ["C", 0.9499, 0.6529, 0.0322], ["C", 0.2556, 0.7511, 0.0306], ["Si", 0.9997, 0.005, 0.0008], ["Si", 0.2834, 0.1353, 0.9956], ["Si", 0.1949, 0.421, 0.0034], ["Si", 0.5062, 0.4792, 0.0034], ["Si", 0.4131, 0.7633, 0.9966], ["Si", 0.7005, 0.8952, 0.0007], ["Si", 0.6011, 0.1917, 0.0012], ["Si", 0.8997, 0.3019, 0.0013], ["Si", 0.8004, 0.5981, 0.0013], ["Si", 0.0995, 0.7076, 0.0016], ["Al", 0.1432, 0.4411, 0.5168], ["Ga", 0.4294, 0.0257, 0.6786], ["O", 0.7835, 0.7604, 0.6994], ["O", 0.9365, 0.0075, 0.4922], ["O", 0.504, 0.455, 0.4408], ["O", 0.9493, 0.1535, 0.9789], ["O", 0.3108, 0.6015, 0.64], ["O", 0.972, 0.7611, 0.4739], ["O", 0.1473, 0.5624, 0.979], ["O", 0.19, 0.0705, 0.4985], ["O", 0.342, 0.0715, 0.5691], ["Ga", 0.1298, 0.6633, 0.7596], ["O", 0.8264, 0.0372, 0.7526], ["Ga", 0.6534, 0.0842, 0.7397], ["O", 0.877, 0.4426, 0.6834], ["O", 0.5537, 0.338, 0.979], ["Ga", 0.4818, 0.7528, 0.6267], ["O", 0.8914, 0.9597, 0.4071], ["O", 0.479, 0.4313, 0.7055], ["O", 0.0328, 0.232, 0.7153], ["O", 0.5065, 0.1709, 0.504], ["O", 0.9977, 0.9686, 0.6713], ["Al", 0.5321, 0.811, 0.4645], ["O", 0.509, 0.1424, 0.7647], ["O", 0.5853, 0.2374, 0.5711], ["Ga", 0.4342, 0.2087, 0.601], ["O", 0.0205, 0.933, 0.8266], ["Al", 0.3624, 0.0658, 0.5143], ["Ga", 0.0936, 0.9068, 0.485], ["O", 0.4618, 0.6127, 0.9786], ["Ga", 0.0537, 0.5042, 0.6774], ["Ga", 0.7534, 0.8287, 0.5754], ["Ga", 0.1936, 0.9947, 0.5952], ["O", 0.975, 0.6529, 0.4052], ["O", 0.1246, 0.8214, 0.6056], ["Ga", 0.1359, 0.3, 0.6016], ["O", 0.8004, 0.4587, 0.578], ["O", 0.6997, 0.2341, 0.7061], ["Al", 0.1461, 0.3571, 0.7421], ["Ga", 0.1263, 0.1048, 0.6856], ["O", 0.4081, 0.6607, 0.4813], ["O", 0.6861, 0.9133, 0.441], ["O", 0.021, 0.8187, 0.7463], ["O", 0.3067, 0.956, 0.7874], ["O", 0.3145, 0.3572, 0.6004], ["O", 0.1613, 0.0495, 0.4062], ["Al", 0.3297, 0.5399, 0.5882], ["O", 0.1784, 0.5577, 0.5578], ["O", 0.8502, 0.45, 0.979], ["O", 0.5824, 0.9595, 0.7013], ["O", 0.0537, 0.8559, 0.9782], ["Ga", 0.8463, 0.3949, 0.6282], ["O", 0.6493, 0.4168, 0.6372], ["Al", 0.9854, 0.5828, 0.4602], ["O", 0.2141, 0.4365, 0.6973], ["Ga", 0.1998, 0.8821, 0.8293], ["Ga", 0.3788, 0.7859, 0.7692], ["O", 0.6646, 0.4251, 0.5063], ["O", 0.0387, 0.4395, 0.6241], ["O", 0.6431, 0.5799, 0.4006], ["Ga", 0.9014, 0.0382, 0.6246], ["O", 0.1578, 0.5339, 0.4691], ["O", 0.5548, 0.7648, 0.7596], ["O", 0.3254, 0.3931, 0.5044], ["Ga", 0.0041, 0.1328, 0.5283], ["O", 0.5065, 0.6948, 0.6778], ["O", 0.3083, 0.4533, 0.4078], ["O", 0.7486, 0.2491, 0.4065], ["O", 0.3934, 0.8308, 0.9544], ["O", 0.0558, 0.6942, 0.6753], ["O", 0.7043, 0.934, 0.5307], ["O", 0.8318, 0.5171, 0.4381], ["O", 0.238, 0.7118, 0.8025], ["O", 0.2813, 0.0673, 0.9527], ["O", 0.1796, 0.1423, 0.6335], ["O", 0.0408, 0.3474, 0.4058], ["Al", 0.6164, 0.779, 0.7117], ["O", 0.3805, 0.7258, 0.5786], ["Al", 0.3035, 0.9302, 0.9238], ["O", 0.2704, 0.9019, 0.8767], ["O", 0.6502, 0.0443, 0.9787], ["Al", 0.3692, 0.5594, 0.6933], ["Al", 0.8697, 0.2669, 0.696], ["O", 0.232, 0.2523, 0.7727], ["Ga", 0.0693, 0.7158, 0.5616], ["O", 0.3504, 0.8981, 0.6432], ["Al", 0.5744, 0.3264, 0.6779], ["Ga", 0.6651, 0.1177, 0.5339], ["Ga", 0.4987, 0.3547, 0.5253], ["Al", 0.9443, 0.8164, 0.6986], ["O", 0.2316, 0.7469, 0.4052], ["O", 0.9599, 0.4771, 0.5064], ["O", 0.0486, 0.501, 0.7546], ["Ga", 0.9401, 0.9416, 0.7814], ["O", 0.8823, 0.2123, 0.6446], ["O", 0.6719, 0.7102, 0.4843], ["O", 0.2412, 0.2889, 0.9784], ["O", 0.2858, 0.6913, 0.7249], ["O", 0.0966, 0.2904, 0.5475], ["Ga", 0.8059, 0.8603, 0.4841], ["Al", 0.3367, 0.1164, 0.7642], ["Ga", 0.6617, 0.5358, 0.4614], ["O", 0.4389, 0.9078, 0.5019], ["O", 0.8912, 0.7315, 0.5551], ["Ga", 0.3589, 0.7541, 0.5256], ["O", 0.7435, 0.9587, 0.6132], ["O", 0.0154, 0.0492, 0.5789], ["Ga", 0.2083, 0.76, 0.6504], ["O", 0.4818, 0.1845, 0.6529], ["O", 0.1781, 0.8159, 0.5267], ["O", 0.7513, 0.7464, 0.9788], ["O", 0.2844, 0.0614, 0.712], ["O", 0.6429, 0.6977, 0.6016], ["Al", 0.3356, 0.504, 0.4606], ["O", 0.4913, 0.4943, 0.5657], ["Al", 0.8234, 0.3983, 0.5297], ["O", 0.4494, 0.1499, 0.4062], ["O", 0.8285, 0.2171, 0.5311], ["O", 0.4724, 0.8324, 0.4178], ["Al", 0.6386, 0.5174, 0.5936]]}, "definitions": "The barrier for holes is the channel's valence edge less the insulator's, and that for electrons is the insulator's conduction edge less the channel's. By our own rule, the glass's valence edge passes over one filled level for every 20 anions, which in oxides usually puts it 0.2 to 0.7 eV under the highest, and with nitrogen can put it further. Its conduction edge passes over up to as many empty levels that are spread over fewer than ten atoms.", "run_times": ["r²SCAN and HSE06 on the channel's crystal in our DFT code (8 atoms): 9 s on 16 vCPUs (AMD EPYC).", "melt, quench and vibrations of the glass with PET-MAD, 6 runs (125 atoms): 1,431 to 3,516 s each on 4 vCPUs (AMD EPYC, Intel Xeon).", "r²SCAN relaxation of the glass in our DFT code, 6 runs (125 atoms): 185 to 654 s each on 16 vCPUs (AMD EPYC, Intel Xeon).", "levels of the glass in our DFT code, once with HSE06 and twice with dielectric-dependent PBE0, 6 runs (125 atoms): 289 to 630 s each on 16 vCPUs (AMD EPYC, Intel Xeon).", "melt and quench of the insulator on the channel with PET-MAD, 10 runs (250 atoms): 720 to 1,575 s each on 16 vCPUs (AMD EPYC, Intel Xeon).", "r²SCAN relaxation of the stack in our DFT code, 10 runs (250 atoms): 101 to 225 s each on 16 vCPUs (AMD EPYC, Intel Xeon)."]}